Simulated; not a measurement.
{"defect": "a vacancy of O", "place": "4.3 Å into the amorphous SiO₂ from interface 1, Si(110) under SiO₂", "stack": "SiO₂ on Si(110)", "series": ["the O vacancy in a stack of SiO₂ on Si(110), by its depth at interface 1, Si(110) under SiO₂"], "model": "The clean cell has 231 atoms and is 10.9 × 11.5 Å in the plane. It repeats 19 Å of Si and 12 Å of amorphous SiO₂, with no vacuum. In the plane the Si has r²SCAN's lattice constant (a = 5.444 Å). The film is one small, fully bonded network of about 2.3 g/cm³, which stands in for the glass. The channel's atoms with one, two and three bonds to O number 10, 1 and 0 at interface 1, and 10, 0 and 0 at interface 2. The cell is one of 48 networks that were annealed by switching bonds under a model of springs, with six H atoms on chosen sorts of site. The learned potential PET-MAD relaxed the lowest, and r²SCAN chose among eight for a low energy, a clean gap, a small field in the channel and a usual density. The cell was aged until 47 anneals and pushes with PET-MAD proposed nothing that r²SCAN put 0.01 eV lower. r²SCAN then relaxed its atoms and its period. A real interface has many local structures, and this is only one.", "method": "Plane-wave PAW DFT in our DFT code, with waves that fade out about a cutoff of 510 eV and end at 561, the one k-point (¼, ¼, ¼) and 0.01 eV of Gaussian smearing. The meta-GGA r²SCAN and the screened hybrid HSE06 each relaxed all the atoms, at a fixed lattice. The learned potential PET-MAD, which knows no charge, relaxed 48 starts near this site and proposed 12 forms. Rough neutral single points, and then the relaxed states' orbitals, suggested which charges could be stable with the Fermi level between about -1.6 and 2.7 eV on HSE06's scale below. No charge past ±4 was tried, nor past ±2 in a cell that differs from the clean one only by an O atom or an added H. r²SCAN relaxed the likeliest forms, and some that were built by rule, with the charge +2, +1 or 0. In each charge that it held, it also relaxed any new form among the lowest two that another learned potential found from those forms and 32 or more distortions. That search had two rounds, whose starts and forms are counted together, repeats included. The second had more and other distortions, and handed up to twice as many forms to r²SCAN. HSE06 relaxed the lowest of them and further starts, with the charge +2, +1 or 0. Each charge's lowest state was then solved again, in every functional, with a free spin and a search for lower electronic states. A charge counts only if it stays at the defect. Its periodic images are removed by this study's own solution of Komsa and Pasquarello's model, with a Gaussian charge and a fitted dipole between layers of calculated permittivity, lined up at the far atoms. As a check, HSE06 relaxed each state again in a cell of twice the area, without that search. A layer's band edges are calculated apart, in the same functional on a k-mesh, and lined up by the potential at its inner atoms. They are the bulk material's, and lack a thin layer's confinement, though a monolayer's are those of the lone sheet. A crystal's have r²SCAN's shift from spin–orbit coupling, which nothing else has, and a glass's lie in the tails of its bands. No energy has vibrations or temperature.", "known_errors": "Against 10 measured levels of dangling bonds at Si and SiC under SiO₂, HSE06 was 0.58 eV off on average (28% of the gap). That failed our check, as it did no better between like cases than predicting no change. On Si its +1/0 levels were on average 0.31 eV too low (28%), and its 0/−1 levels 0.13 eV too high (12%). On SiC those of a C adatom over a second-layer C, which may not be the measured centre, were 2.01 eV too high (62%). Against 46 measured levels of main-group defects in bulk crystals, placed in the middle of such stacks' channels, HSE06 gave a value for 43, and was 0.13 eV off on average (7% of the gap). That missed our marks, but beat predicting no change between like cases. Against 24 measured levels of transition metals placed likewise, HSE06 was 0.18 eV off on average (13% of the gap). That passed our check. Against 9 measured levels in insulators, which are less surely assigned, HSE06 gave a value for 7, and was 0.54 eV off on average (8% of the insulator's calculated gap), mostly too low. That missed our marks, but beat predicting no change between like cases. Against 36 measured valence offsets at insulators, HSE06 was 0.73 eV off on average (36% of their size), mostly too low. That missed our marks, but beat predicting no change between like cases. HSE06's isotropic hyperfine couplings were a median of 22% from 9 measured ones. That missed our marks, but beat predicting no change between like cases. This stack's HSE06 barrier for holes from Si into amorphous SiO₂, as a mean over its interfaces, is 0.91 eV (20%) under the median of 4 laboratories' measurements. This stack's HSE06 barrier for electrons from the valence edge of Si into amorphous SiO₂, as a mean over its interfaces, is 0.33 eV (8%) under the median of 2 laboratories' measurements. A 4×4 k-mesh moved r²SCAN's formation energies of seven defects by up to 0.03 eV (about 1%) in a stack on Si that is 12 Å wide, and a Si vacancy's by 0.18 eV (about 5%) in one of 11 Å. The search for forms had one round unless the method says two, and it can miss a lower one, above all in a glass. After one round, a harder search put some charge over 0.1 eV lower in r²SCAN in 18 of 70 random defects, by 0.55 eV on average (19% of those formation energies) and up to 1.3. After two, a third round did so in 8 of 50 others, by 0.47 eV on average (23% of those formation energies) and up to 1.0. A state with fewer than two unpaired electrons had our DFT code's light search for lower electronic states, and its standard one lowered none of 180 such states. In 139 defects, VASP's r²SCAN levels on the same structures differed by 0.02 eV on average (0.8% of the first layer's HSE06 gap).", "notes": ["The defect may have further levels in its own layer's wider gap, since a charge whose orbital lies in the bands of Si can't be kept on it here.", "At a level outside the gap of Si, one of the two charges would in time give its carrier to those bands. It stays at the defect here, since this thin cell's gap is wider or its own atoms hold it."], "conventions": "Edges, levels and orbitals count from each functional's own valence edge of Si, where that layer comes nearest to the defect. A formation energy has the Fermi level there, and exchanges atoms with O₂ molecules. Atoms keep their numbers in the clean stack. The near atoms' places count from the defect's centre, with z across the layers. Each is at its periodic image nearest that, so a bond may cross the cell's edge. An IAO charge is an atom's charge in our DFT code's intrinsic atomic orbitals. A distortion includes any shift of whole layers against each other, which so small a cell can exaggerate.", "the_site_in_the_clean_stack_in_HSE06": {"atoms": [{"atom": "O183", "bonds_angstrom": ["Si 1.604", "Si 1.619"], "bond_angles_degrees": [138.9], "iao_charge": -0.92}], "distances_between_its_neighbours_angstrom": [3.02]}, "band_edges_eV": {"HSE06": {"Si": {"valence": 0.0, "conduction": 1.13}, "amorphous SiO₂": {"valence": -3.54, "conduction": 3.93}}, "HISS": {"Si": {"valence": 0.0, "conduction": 1.41}, "amorphous SiO₂": {"valence": -4.02, "conduction": 4.52}}, "TASK": {"Si": {"valence": 0.0, "conduction": 1.0}, "amorphous SiO₂": {"valence": -3.31, "conduction": 5.19}}, "r²SCAN": {"Si": {"valence": 0.0, "conduction": 0.76}, "amorphous SiO₂": {"valence": -2.96, "conduction": 3.41}}, "G₀W₀ from HSE06, in the bulk crystal, on HSE06's scale, with no like correction to the defect's levels": {"known_error": "G₀W₀'s edges aren't shown to be better than the hybrids'. It has no vertex terms or vibrations, its gap of Si is 1.41 eV, or 26% over the 1.12 measured at room temperature, and a start from r²SCAN made seven crystals' gaps 6 to 15% narrower.", "Si": {"valence": -0.55, "conduction": 0.86}}}, "lowest held charges as the Fermi level rises through the gap of Si": {"HSE06": ["0"], "HISS": ["0"], "TASK": ["0"], "r²SCAN": ["0"]}, "charge_transition_levels": [{"charges": "+2/+1", "eV": {"HSE06": -0.28, "HISS": -0.08, "TASK": -0.57, "r²SCAN": -0.63}, "against Si": {"under the valence edge": ["HSE06", "HISS", "TASK", "r²SCAN"]}, "in_HSE06": {"both_charges_can_be_the_lowest": false, "mass_weighted_distortion_angstrom_root_u": 3.3, "from the edges of Si, eV": {"over_valence": -0.28, "under_conduction": 1.4}, "from the edges of amorphous SiO₂, eV": {"over_valence": 3.26, "under_conduction": 4.21}, "eV in a cell of twice the area": -0.23}}, {"charges": "+2/0", "eV": {"HSE06": -1.32, "HISS": -1.13, "TASK": -1.79, "r²SCAN": -1.64}, "against Si": {"under the valence edge": ["HSE06", "HISS", "TASK", "r²SCAN"]}, "in_HSE06": {"both_charges_can_be_the_lowest": true, "mass_weighted_distortion_angstrom_root_u": 13.1, "note": "The two charges differ in their bonds, so the distortion and any relaxation energy include that rebonding, which may have a barrier.", "from the edges of Si, eV": {"over_valence": -1.32, "under_conduction": 2.45}, "from the edges of amorphous SiO₂, eV": {"over_valence": 2.22, "under_conduction": 5.26}, "eV in a cell of twice the area": -1.3}}, {"charges": "+1/0", "eV": {"HSE06": -2.37, "HISS": -2.18, "TASK": -3.01, "r²SCAN": -2.64}, "against Si": {"under the valence edge": ["HSE06", "HISS", "TASK", "r²SCAN"]}, "in_HSE06": {"both_charges_can_be_the_lowest": false, "mass_weighted_distortion_angstrom_root_u": 13.6, "note": "The two charges differ in their bonds, so the distortion and any relaxation energy include that rebonding, which may have a barrier.", "from the edges of Si, eV": {"over_valence": -2.37, "under_conduction": 3.5}, "from the edges of amorphous SiO₂, eV": {"over_valence": 1.17, "under_conduction": 6.3}, "eV in a cell of twice the area": -2.37}}], "U = E(q+1) + E(q−1) − 2E(q), in eV, by q": {"+1": {"HSE06": -2.09, "HISS": -2.1, "TASK": -2.44, "r²SCAN": -2.01}}, "charge_states": [{"charge": "+2", "formation_energy_eV": {"HSE06": 8.08, "HISS": 8.12, "r²SCAN": 8.86}, "in_HSE06": {"net_spin_moment_mu_B": 0, "atoms": [{"atom": "Si159", "bonds_angstrom": {"O166": 1.556, "O220": 1.598, "O202": 1.639, "O175": 1.777}, "bond_angles_degrees": [85.7, 104.4, 107.4, 113.3, 117.5, 127.1], "iao_charge": 1.83, "iao_charge_in_the_clean_stack": 1.83}, {"atom": "Si138", "bonds_angstrom": {"O191": 1.547, "O190": 1.548, "O201": 1.554}, "bond_angles_degrees": [116.3, 117.4, 126.0], "iao_charge": 1.95, "iao_charge_in_the_clean_stack": 1.86}], "distances_across_the_defect_angstrom": {"Si159–Si138": 4.8}, "new_bonds_angstrom": {"Si159–O175": 1.78}, "largest_move_of_a_host_atom_angstrom": {"within 5 Å": 1.29, "beyond": 0.4}, "localised_orbitals": [{"eV": 1.29, "spin": "both", "filling": 0.0, "share_on_the_near_atoms": 0.85, "largest_shares": {"Si138": 0.43, "O201": 0.11, "O191": 0.11, "O190": 0.1}}], "included_correction_for_periodic_images_eV": 0.53, "near_atoms_angstrom": {"Si138": [0.26, -1.93, 1.0], "O201": [0.1, -1.12, 2.32], "O190": [-1.04, -2.42, 0.31], "O202": [-0.81, 2.55, -0.34], "O191": [1.58, -2.19, 0.24], "O166": [-1.83, 0.72, -2.1], "Si159": [-2.1, 1.76, -0.97], "O220": [-2.99, 1.03, 0.15], "O214": [-0.91, 1.22, 2.86], "Si149": [-0.54, -0.19, 3.56], "O180": [-3.29, -1.48, -0.56], "O182": [3.17, 0.79, -1.76], "Si132": [-2.4, -2.8, -0.55], "O209": [3.75, 0.31, 0.81], "Si141": [-4.06, -0.19, 0.02], "Si156": [3.01, -2.85, -0.35], "Si130": [-1.69, 3.81, 0.22], "O175": [-2.83, 3.37, -1.14]}}, "change of HSE06's formation energy in a cell of twice the area, eV": -0.04}, {"charge": "+1", "formation_energy_eV": {"HSE06": 7.8, "HISS": 8.04, "r²SCAN": 8.23}, "in_HSE06": {"net_spin_moment_mu_B": 1, "atoms": [{"atom": "Si159", "bonds_angstrom": {"O166": 1.556, "O220": 1.591, "O202": 1.635, "O175": 1.795}, "bond_angles_degrees": [85.1, 104.6, 108.2, 115.5, 117.4, 124.5], "iao_charge": 1.84, "iao_charge_in_the_clean_stack": 1.83}, {"atom": "Si138", "bonds_angstrom": {"O190": 1.628, "O191": 1.633, "O201": 1.635}, "bond_angles_degrees": [103.8, 106.1, 114.3], "iao_charge": 1.41, "iao_charge_in_the_clean_stack": 1.86}], "distances_across_the_defect_angstrom": {"Si159–Si138": 5.11}, "new_bonds_angstrom": {"Si159–O175": 1.79}, "largest_move_of_a_host_atom_angstrom": {"within 5 Å": 1.24, "beyond": 0.28}, "hirshfeld_spins": {"Si138": 0.67}, "hyperfine_couplings_MHz": [{"atom": "Si138", "isotope": "Si-29", "isotropic": -1203.6, "principal_values": [-1319.4, -1146.0, -1145.5]}, {"atom": "O201", "isotope": "O-17", "isotropic": -84.4, "principal_values": [-106.4, -74.1, -72.8]}, {"atom": "O190", "isotope": "O-17", "isotropic": -64.1, "principal_values": [-85.2, -54.0, -52.9]}, {"atom": "O191", "isotope": "O-17", "isotropic": -59.0, "principal_values": [-83.3, -47.5, -46.2]}], "localised_orbitals": [{"eV": -1.03, "spin": "up", "filling": 1.0, "share_on_the_near_atoms": 0.91, "largest_shares": {"Si138": 0.6, "O191": 0.1, "O201": 0.09}}], "included_correction_for_periodic_images_eV": 0.12, "near_atoms_angstrom": {"O190": [-1.08, -2.18, 0.25], "O201": [0.1, -1.08, 2.29], "Si138": [0.22, -2.31, 1.22], "O191": [1.48, -2.19, 0.19], "O202": [-0.8, 2.51, -0.31], "Si159": [-2.08, 1.72, -0.94], "O166": [-1.81, 0.72, -2.11], "O220": [-3.02, 0.99, 0.12], "O214": [-0.93, 1.23, 2.9], "Si149": [-0.52, -0.22, 3.51], "Si132": [-2.36, -2.74, -0.54], "O182": [3.13, 0.78, -1.75], "O180": [-3.42, -1.54, -0.64], "O209": [3.73, 0.35, 0.82], "Si156": [2.89, -2.82, -0.31], "Si141": [-4.1, -0.23, -0.02], "Si130": [-1.67, 3.79, 0.23], "O175": [-2.8, 3.35, -1.14]}}, "change of HSE06's formation energy in a cell of twice the area, eV": 0.01, "higher_forms_without_the_electronic_search": {"r²SCAN": [{"eV_higher": 0.03, "net_spin_moment_mu_B": 1, "new_bonds_angstrom": {"Si159–O175": 1.8}}]}}, {"charge": "0", "formation_energy_eV": {"HSE06": 5.43, "HISS": 5.86, "r²SCAN": 5.58}, "in_HSE06": {"net_spin_moment_mu_B": 0, "atoms": [{"atom": "Si159", "bonds_angstrom": {"O166": 1.616, "O220": 1.644, "O202": 1.648, "Si138": 2.423}, "bond_angles_degrees": [101.8, 102.2, 106.4, 109.2, 109.6, 125.0], "iao_charge": 1.36, "iao_charge_in_the_clean_stack": 1.83}, {"atom": "Si138", "bonds_angstrom": {"O190": 1.615, "O191": 1.629, "O201": 1.642, "Si159": 2.423}, "bond_angles_degrees": [97.4, 105.1, 106.2, 109.8, 112.6, 123.2], "iao_charge": 1.44, "iao_charge_in_the_clean_stack": 1.86}], "distances_across_the_defect_angstrom": {"Si159–Si138": 2.42}, "new_bonds_angstrom": {"Si138–Si159": 2.42}, "largest_move_of_a_host_atom_angstrom": {"within 5 Å": 0.36, "beyond": 0.39}, "localised_orbitals": [{"eV": -2.82, "spin": "both", "filling": 1.0, "share_on_the_near_atoms": 0.72, "largest_shares": {"Si159": 0.19, "Si138": 0.17, "O190": 0.09, "O220": 0.07}}], "included_correction_for_periodic_images_eV": 0.0, "near_atoms_angstrom": {"Si138": [0.07, -1.21, 0.58], "Si159": [-1.17, 0.62, -0.41], "O191": [1.48, -1.75, -0.01], "O202": [-0.74, 2.21, -0.34], "O201": [0.09, -1.04, 2.22], "O166": [-1.55, 0.23, -1.94], "O190": [-1.0, -2.38, 0.27], "O220": [-2.62, 0.49, 0.35], "O214": [-0.94, 1.21, 2.94], "Si149": [-0.53, -0.25, 3.49], "Si132": [-2.3, -2.95, -0.46], "Si130": [-1.82, 3.39, 0.02], "Si156": [2.81, -2.65, -0.35], "O209": [3.82, 0.34, 0.78], "O182": [3.4, 0.78, -1.8], "Si141": [-3.94, -0.42, 0.15], "O180": [-3.49, -1.86, -0.41]}}, "change of HSE06's formation energy in a cell of twice the area, eV": 0.01, "higher_forms_without_the_electronic_search": {"r²SCAN": [{"eV_higher": 3.48, "net_spin_moment_mu_B": 0, "new_bonds_angstrom": {"Si159–O175": 1.8}}]}}], "to_add_to_HSE06's_formation_energies_eV": {"with O from amorphous SiO₂ that is in equilibrium with the element Si": -4.29}, "agreement_of_the_functionals": {"formation_energies_of_one_sign": "3 of 3"}, "run_times": ["r²SCAN relaxation in our DFT code, 11 runs (230 to 231 atoms): 48 to 382 s each on 16 vCPUs (AMD EPYC, Intel Xeon).", "search of the defect's forms with the learned potential PET-MAD, 2 runs (230 atoms): 213 to 246 s each on 16 vCPUs (AMD EPYC).", "r²SCAN single point with a search for lower states in our DFT code, 4 runs (230 to 231 atoms): 91 to 215 s each on 16 vCPUs (AMD EPYC, Intel Xeon).", "r²SCAN rough single points on the proposed forms in our DFT code, 2 runs (230 atoms): 57 to 96 s each on 16 vCPUs (Intel Xeon 6975P-C).", "relaxations with a learned potential, and not DFT, 6 runs (230 atoms): 4 to 12 s each on one shared H100.", "HSE06 relaxation in our DFT code, 4 runs (230 to 231 atoms): 241 to 1,343 s each on 16 vCPUs (AMD EPYC, Intel Xeon).", "HSE06 single point with a search for lower states in our DFT code, 2 runs (230 to 231 atoms): 36 to 74 s each on one H100.", "HSE06 single point with a search for lower states in our DFT code, 3 runs (230 atoms): 1,249 to 2,498 s each on 16 vCPUs (AMD EPYC, Intel Xeon, Intel Xeon 6975P-C).", "HISS single point with a search for lower states in our DFT code, 4 runs (230 to 231 atoms): 43 to 59 s each on one H100.", "TASK single point with a search for lower states in our DFT code, 4 runs (230 to 231 atoms): 85 to 551 s each on 16 vCPUs (AMD EPYC, AMD EPYC 9755, Intel Xeon, Intel Xeon 6975P-C).", "HSE06 relaxation in our DFT code (462 atoms): 34 s on one H200.", "HSE06 relaxation in our DFT code, 3 runs (461 atoms): 31 to 68 s each on one H100."]}